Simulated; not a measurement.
{"formula": "Ba4Ti3O10", "space_group": "Fmm2", "property": "point defect", "of": {"defect": "N on O's site", "site": ["O", "8d", 0.244, 0, 0.2691]}, "method": {"name": "HSE06 supercell at one k-point, with the atoms held where r²SCAN left them after a search in PBEsol, and corrected for its size", "program": "VASP 6.6.1, with our DFT code for the band gap and the permittivities, and pydefect 0.10.1 for the correction", "known_error": "Only two deep acceptors' levels were checked, which were 0.06 and 0.13 eV deeper than measured."}, "notes": ["Each charge's spin was chosen at a k-point that splits degenerate levels, and in PBEsol unless another came close there, so a higher one may be the true one. Only the nearest neighbours are listed, so longer bonds may be left out.", "The remaining notes are on the crystal's structure and ground state.", "The gap in r²SCAN is typically 20 to 30% too narrow, by our tests."], "caution": "Some of these results are doubtful; see the notes after them.", "values": {"host_band_gap_eV": 3.84, "stable_charges": [1, 0, -1], "transition_levels": [{"charges": "+1/0", "above_valence_band_eV": 1.53, "below_conduction_band_eV": 2.32}, {"charges": "0/-1", "above_valence_band_eV": 1.71, "below_conduction_band_eV": 2.13}]}, "structure": {"cell": {"a": 5.701, "b": 29.168, "c": 5.722}, "sites": [["Ba", "8c", 0, 0.0677, 0], ["Ba", "8c", 0, 0.2016, 0.0016], ["Ti", "4a", 0, 0, 0.4855], ["Ti", "8c", 0, 0.1374, 0.4879], ["O", "8c", 0, 0.068, 0.5158], ["O", "8c", 0, 0.2036, 0.5152], ["O", "8d", 0.244, 0, 0.2691], ["O", "16e", 0.2446, 0.1369, 0.2669]], "relaxed_in": "r²SCAN", "starting_structure": "a calculated one from the Materials Project"}, "ground_state": {"method": "r²SCAN", "program": "our DFT code", "energy_above_hull_meV_per_atom": 3, "magnetic_order": "none"}, "notes_on_the_results": {"notes": ["Charges from +1 to −1 were calculated, in a supercell of 85 atoms whose images lie 9.0 Å apart. There, at one mean-value k-point, away from Γ, VASP relaxed 13 defect structures with PBEsol, and then, with r²SCAN, the best at each charge that the defect held. A relaxation stops, often at its first step in the second functional, once it is predicted to gain under 4 meV more in the first or 8 meV in the second, and that gain is counted. One that runs out of steps may have up to 50 meV left. The size correction (after Kumagai and Oba) uses a static permittivity of 29 to 44 by axis. Of three sites it is on the one that is lowest at a charge of −1, by 0.05 and 0.05 eV in PBEsol. Its other charges were started only there, and on another site its levels may differ. Of the four sites that O has, only three were calculated.", "VASP then ran HSE06 on three of the defect's structures and on the perfect cell, with the atoms held. Those are the states that were stable in r²SCAN or might become so, and the hybrid hasn't tested any other charge. The valence-band top is the perfect cell's highest level, moved by r²SCAN's step from its k-point to the true top, and the gap of 3.8 eV is HSE06's by our DFT code.", "As the Fermi level rises through the gap, the defect's charge goes from +1 to 0, then −1. (+1/0) lies 1.53 eV above the valence-band top and 2.32 eV below the conduction-band bottom. (0/−1) lies 1.71 eV above the valence-band top and 2.13 eV below the conduction-band bottom.", "Counting from the valence-band top, the study from r²SCAN's energies, in the same gap, has (+1/0) at 1.53 eV; (0/−1) at 1.76 eV.", "At a charge of −1, it has 2 Ti at 1.84 to 1.97 Å, where O had 2 Ti at 1.86 to 2.18 Å. At a charge of 0, with one unpaired electron and 64% of the atoms' spin on one N, it has 2 Ti at 1.98 to 2.10 Å and 4 Ba at 2.82 to 2.89 Å, where O had 2 Ti at 1.86 to 2.18 Å and 4 Ba at 2.79 to 2.86 Å. At a charge of +1, with two unpaired electrons and 69% of the atoms' spin on one N, it has 2 Ti at 2.14 to 2.19 Å and 4 Ba at 2.84 to 2.91 Å, where O had 2 Ti at 1.86 to 2.18 Å and 4 Ba at 2.79 to 2.86 Å.", "The charge 0 is stable by only 0.09 eV, which is within this method's error, so it may not be stable at all. In such a compound of Ti, HSE06's gap may be too wide as well as too narrow, and the levels' depths err with it."]}, "run_times": {"this_property": ["Our DFT code, r²SCAN single point (17 atoms, 40 k-points): 17 s on 4 vCPUs (AMD EPYC).", "Our DFT code, HSE06 single point with band energies (17 atoms, 49 k-points, bands at 4 k-points): 2.2 min on 16 vCPUs (AMD EPYC).", "Our DFT code, r²SCAN single point with band energies (17 atoms, 81 k-points, bands at 4 k-points): 24 s on 4 vCPUs (AMD EPYC).", "Our DFT code, r²SCAN DFPT Γ-point phonons, permittivity and Born charges with their ground state (17 atoms, 60 k-points, further k-points of its own for the field's response): 45 s on 16 vCPUs (AMD EPYC).", "pydefect, finite-size charge corrections, 14 runs: 2 to 3 s each on 4 vCPUs (AMD EPYC), summing to 37 s.", "Its runs, timed or not, include those on the perfect crystal, and the semilocal search for the defect's structures."]}}